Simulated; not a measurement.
{"formula": "CdInAsS", "space_group": "R3m", "property": "band gap under pressure", "method": {"name": "r²SCAN+rVV10, from cells of slightly less and more volume with the shape and atoms relaxed, at 0 K", "program": "dft", "known_error": "In our tests of r²SCAN on nine mostly stiff crystals without moments, the gap's dE/d ln V was on average 1.0 eV from the measured one and its dE/dP 7 meV per GPa, though a soft crystal's error per GPa can be many times that."}, "caution": "The crystal's structure or ground state is in some doubt; see the notes after the results.", "structure": {"cell": {"a": 4.232, "c": 20.628}, "sites": [["Cd", "3a", 0, 0, 0], ["In", "3a", 0, 0, 0.4981], ["As", "3a", 0, 0, 0.8733], ["S", "3a", 0, 0, 0.3753]], "relaxed_in": "r²SCAN+rVV10", "starting_structure": "a calculated one, made by putting other elements into a structure from the Materials Project or the Crystallography Open Database and relaxing it with the learned potential PET-OMat"}, "values": {"gap_slope_with_pressure_meV_per_GPa": 54.1, "gap_slope_with_log_volume_eV": -3.29, "least_direct_gap_slope_with_log_volume_eV": -3.29, "hydrostatic_bulk_modulus_GPa": 60.8}, "ground_state": {"method": "r²SCAN+rVV10", "program": "dft", "energy_above_hull_meV_per_atom": 20, "band_gap_eV": 0.53, "magnetic_order": "none"}, "notes_on_the_results": {"notes": ["With 2% less and more volume (steps of 0.02 in ln V), and the shape and atoms relaxed, the pressure changes by +1.27 and −1.16 GPa, which is a bulk modulus of 60.8 GPa. Each 1% of volume changes a by 0.33% and c by 0.33%.", "The r²SCAN+rVV10 gap changes by +65 meV when squeezed and by −67 meV when stretched, so dE/d ln V is −3.29 eV and dE/dP is 54.1 meV per GPa.", "The gap stays direct, so the least direct gap has nearly the same slope.", "The remaining notes are on the crystal's structure and ground state.", "At its size, the gap in r²SCAN+rVV10 is typically 20 to 40% too narrow, by our tests, and can be under half the real one."]}, "run_times": {"this_property": ["r²SCAN+rVV10 relaxation in a fixed cell, 5 runs (4 atoms, 392 k-points): from 14 s (1 step) to 51 s (4 steps) on 4 vCPUs, summing to 2.1 min.", "r²SCAN+rVV10 single point with band energies, 3 runs (4 atoms, bands at 39 k-points): from 10 s (242 k-points) to 11 s (256 k-points) on 4 vCPUs (Intel Xeon), summing to 31 s.", "Together these used 11 vCPU-minutes."]}}